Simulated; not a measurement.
{"what": "The passage of one Mn atom through graphene with a single C vacancy, at 6% biaxial tension.", "series": ["Metals through graphene with a single C vacancy, at 6% biaxial tension (the metal changes)", "Mn through graphene with a single C vacancy, under biaxial tension (the strain changes)"], "method": "Plane-wave PAW DFT in our DFT code, with a smooth cutoff about 480 eV, Gaussian smearing of 0.05 eV, a dipole correction and a search for lower electronic states at each minimum and top. Structures, and every value that names no other method, are from r²SCAN+rVV10 on a shifted 2×2 k-mesh, at its own lattice constant. The values of HSE06+rVV10, rev-vdW-DF2, RPBE are single points at those structures, and not their own minima or saddles. HSE06's rVV10 has our DFT code's own fitted damping. RPBE has no dispersion. Each value under energies includes the change that r²SCAN+rVV10 gave on a shifted 4×4 k-mesh. The periodic cell is neutral, with one guest, and the sheet free-standing, with no substrate, metal film or field. Energies are static, with no zero-point or thermal terms, and with collinear spin and no spin–orbit coupling.", "search": "The learned potential PET-MAD-S 1.6 proposed the structures: it dropped the atom on up to ten spots of each face (or of one, where they're alike) and put it at 16 random places in the sheet, all within 2.3 Å of the defect's middle, and relaxed 1 way through, of which 1 had its minima relaxed in DFT. The minima and tops given here were then relaxed in r²SCAN+rVV10, with every atom free and the cell fixed, the tops by a climbing elastic band. The atom was also dropped into the widest channel in r²SCAN+rVV10 itself. The path is the lowest over all those hops, which may be joined through copies by symmetry. Hops that looked far lower than the highest weren't climbed. No path was tried on which the atom stays behind in place of one of the sheet's, so a lower route may exist.", "lab_check": "The barriers are unchecked, as we found no measured one for a metal's passage through a known opening. Against related measurements, mostly on supported sheets or bulk crystals, r²SCAN+rVV10 missed two of our marks. Taking a top under the free atom's energy plus 0.3 eV as passable, it gave 4 of 5 reported outcomes (3 of them inferred with DFT's help), but not the only one that was blocked, Au at bilayer silica. For K on graphene it gave a binding 46% (0.46 eV) stronger, and a height just over 7% lower, than those on graphite, against marks of 25% and 7%. It met our marks on 6 bond lengths in graphene's holes (1.2% off on average; 4 are EXAFS fits of N-doped carbon powders) and on adatoms' sites and magnetism (5 of 6 right, but not Co's site).", "known_errors": "The search can miss a lower path or minimum. A second one, with other random starts and twice the effort, moved 5 of 58 random cases' barriers by over 0.1 eV: one down by 0.4 eV (53%), and four up by 8 to 14%. Another learned potential led DFT to a barrier over 0.1 eV lower in 2 of 27 (by 4 to 5%), and to such a deeper minimum in 1 of 28 (by 7% of its binding). Cells about twice as large moved 10 barriers by 0.05 eV on average (1.5% of their mean, but 45% of the smallest), and their binding energies by up to 7%, though the cases that depend most on the k-mesh weren't among them. In 4 cases VASP, on the same structures, differed by up to 0.02 eV in the barrier (at most 8%) and up to 0.13 eV in the binding energy (29% of that one).", "definitions": "A minimum counts if the guest has pulled none of the sheet's atoms from its place and lies within 3.1 Å of the defect's axis, or else only where no other was found. A landing is the lowest such one that an atom dropped from that side relaxed into, which can lie within the sheet, or at which the proposed paths stopped at over 0.5 Å from the middle on that side, if the way from there has the same top. A barrier is the path's top over that landing, so it leaves out the energy to get away again afterwards. The binding energy is the free atom's and the empty sheet's, less that of the deepest minimum that counts, which needn't lie on the path. A height is over the sheet's middle plane, as that lies about the atom. The solid metal is Mn started in its antiferromagnetic γ form, which in r²SCAN+rVV10 slides to bcc.", "empty_sheet": {"cell": "C71", "unstrained_lattice_constant_A": 2.455, "faces_are_alike": true, "widest_straight_channel_radius_to_the_nuclei_A": 1.75, "buckling_A": 0.0, "cell_moment_muB": {"r²SCAN+rVV10": 2.0, "HSE06+rVV10": 2.0, "rev-vdW-DF2": 2.0, "RPBE": 2.0}, "work_function_of_the_upper_face_eV": 4.76, "about": "This is the lowest form that was found from starts near the plain cut. One whose atoms have hopped to other sites could be lower.", "largest_move_as_the_opening_relaxed_A": 0.28}, "free_atom_moment_muB": {"r²SCAN+rVV10": 5.0, "HSE06+rVV10": 5.0, "rev-vdW-DF2": 5.0, "RPBE": 5.0}, "outcome": "In r²SCAN+rVV10 the opening holds the atom 5.9 eV more tightly than the perfect sheet does, so getting away costs more than passing.", "energies": {"barrier_from_above_eV": {"r²SCAN+rVV10": 0.87, "HSE06+rVV10": 0.81, "rev-vdW-DF2": 0.86, "RPBE": 0.94}, "binding_energy_eV": {"r²SCAN+rVV10": 6.77, "HSE06+rVV10": 6.03, "rev-vdW-DF2": 7.4, "RPBE": 6.68}, "top_over_the_free_atom_eV": {"r²SCAN+rVV10": -5.9, "HSE06+rVV10": -5.22, "rev-vdW-DF2": -6.54, "RPBE": -5.74}, "deepest_minimum_over_the_solid_metal_eV": {"r²SCAN+rVV10": -3.31}, "top_over_the_solid_metal_eV": {"r²SCAN+rVV10": -2.45}, "deepest_minimum_over_an_adatom_on_the_perfect_sheet_eV": {"r²SCAN+rVV10": -5.88, "HSE06+rVV10": -5.49, "rev-vdW-DF2": -6.81, "RPBE": -6.48}, "top_over_an_adatom_on_the_perfect_sheet_eV": {"r²SCAN+rVV10": -5.01, "HSE06+rVV10": -4.68, "rev-vdW-DF2": -5.95, "RPBE": -5.54}}, "agreement": {"barrier_from_above": "The 4 functionals span 0.13 eV (15% of r²SCAN+rVV10's value), and agree on the sign.", "binding_energy": "The 4 functionals span 1.37 eV (20% of r²SCAN+rVV10's value), and agree on the sign.", "top_over_the_free_atom": "The 4 functionals span 1.32 eV (22% of r²SCAN+rVV10's value), and agree on the sign."}, "rates": {"about": "log₁₀ of the passages a second of an atom at the upper landing, by Arrhenius's law with an assumed, and not calculated, attempt frequency of 10¹³ per second. It leaves out getting away on the far side, and the atom's leaving by easier ways.", "at_100_C": {"r²SCAN+rVV10": 1.2, "HSE06+rVV10": 2.1, "rev-vdW-DF2": 1.4, "RPBE": 0.3, "spread_in_decades": 1.8}, "at_400_C": {"r²SCAN+rVV10": 6.5, "HSE06+rVV10": 6.9, "rev-vdW-DF2": 6.6, "RPBE": 6.0, "spread_in_decades": 1.0}}, "landing_from_above": {"height_A": 0.77, "nearest_neighbours_A": {"C": [1.86, 1.86, 1.86]}, "guest_hirshfeld_moment_muB": 2.88, "guest_bader_charge_e": 1.12, "largest_move_of_a_sheet_atom_A": 0.1, "cell_moment_muB": {"r²SCAN+rVV10": 3.0, "HSE06+rVV10": 3.0, "rev-vdW-DF2": 3.0, "RPBE": 3.0}, "work_function_of_the_upper_face_eV": 4.39}, "top_of_the_path": {"height_A": -0.0, "nearest_neighbours_A": {"C": [1.81, 1.81, 1.81]}, "guest_hirshfeld_moment_muB": 2.9, "guest_bader_charge_e": 1.14, "largest_move_of_a_sheet_atom_A": 0.06, "cell_moment_muB": {"r²SCAN+rVV10": 3.0, "HSE06+rVV10": 3.0, "rev-vdW-DF2": 3.0, "RPBE": 3.0}, "work_function_of_the_upper_face_eV": 4.56, "energy_of_bending_the_sheet_alone_eV": 0.21}, "path": {"about": "From above to below, in r²SCAN+rVV10, without the finer mesh. Energies count from the landing from above, and the images' include the smearing's entropy.", "steps": [{"minimum_eV": 0.0, "height_A": 0.77, "nearest_neighbours_A": {"C": [1.86, 1.86, 1.86]}}, {"hop": "climbed", "top_eV": 0.87, "images_height_A": [0.77, 0.5, -0.0, -0.5, -0.77], "images_eV": [0.0, 0.22, 0.87, 0.23, 0.0], "images_cell_moment_muB": [3.0, 3.0, 3.0, 3.0, 3.0]}, {"minimum_eV": 0.0, "height_A": -0.77, "nearest_neighbours_A": {"C": [1.86, 1.86, 1.86]}}], "crosses_this_far_from_the_axis_A": 0.0}, "structures": {"about": "Cartesian positions in Å, from r²SCAN+rVV10, of the guest and of 24 of the sheet's atoms about its way.", "cell": [[15.612, 0.0, 0.0], [-7.806, 13.521, 0.0], [0.0, 0.0, 14.0]], "empty": ["C 1.52 -0.88 0.00", "C -1.30 2.32 0.00", "C 0.02 1.78 0.00", "C -1.31 3.82 0.00", "C 1.34 -2.29 0.00", "C 2.64 -3.04 0.00", "C 2.65 -0.02 0.00", "C 3.95 -0.77 0.00", "C 1.32 2.34 0.00", "C 2.62 1.53 0.00", "C 0.00 4.55 0.00", "C 1.32 3.83 0.00", "C 3.93 -2.27 0.00", "C 3.90 2.26 0.00", "C -3.96 -0.77 0.00", "C -3.94 -2.28 0.00", "C -2.65 -3.06 0.00", "C -2.66 -0.03 0.00", "C -1.53 -0.91 0.00", "C -3.90 2.25 0.00", "C -2.61 1.51 0.00", "C 0.00 -4.51 0.00", "C -1.36 -2.31 0.00", "C -0.01 -3.04 0.00"], "landing_from_above": ["Mn 0.00 0.00 0.80", "C 1.48 -0.86 0.06", "C -1.32 2.33 0.02", "C 0.00 1.71 0.06", "C -1.32 3.81 0.00", "C 1.35 -2.31 0.02", "C 2.64 -3.05 0.00", "C 2.68 -0.02 0.02", "C 3.96 -0.76 0.00", "C 1.32 2.33 0.02", "C 2.63 1.52 0.01", "C 0.00 4.54 0.00", "C 1.32 3.81 0.00", "C 3.94 -2.27 0.00", "C 3.91 2.26 0.00", "C -3.96 -0.76 0.00", "C -3.94 -2.27 0.00", "C -2.64 -3.05 0.00", "C -2.68 -0.02 0.02", "C -1.48 -0.86 0.07", "C -3.91 2.26 0.00", "C -2.63 1.52 0.01", "C 0.00 -4.52 0.00", "C -1.36 -2.31 0.02", "C 0.00 -3.04 0.01"], "top_of_the_path": ["Mn 0.00 0.00 0.00", "C 1.57 -0.90 0.00", "C -1.34 2.36 0.00", "C 0.00 1.81 0.00", "C -1.33 3.84 0.00", "C 1.38 -2.34 0.00", "C 2.66 -3.07 0.00", "C 2.72 -0.02 0.00", "C 3.99 -0.76 0.00", "C 1.34 2.37 0.00", "C 2.65 1.53 0.00", "C 0.00 4.56 0.00", "C 1.33 3.84 0.00", "C 3.95 -2.28 0.00", "C 3.92 2.26 0.00", "C -3.99 -0.76 0.00", "C -3.95 -2.28 0.00", "C -2.66 -3.07 0.00", "C -2.72 -0.02 0.00", "C -1.57 -0.91 0.00", "C -3.92 2.26 0.00", "C -2.65 1.53 0.00", "C 0.00 -4.53 0.00", "C -1.38 -2.34 0.00", "C 0.00 -3.06 0.00"]}, "run_times": ["relaxation with r²SCAN+rVV10 in our DFT code (2 atoms): 4 s on 8 vCPUs (AMD EPYC).", "starting structures, relaxed by the learned potential PET-MAD-S 1.6 (71 atoms): 57 s on 4 vCPUs (AMD EPYC).", "r²SCAN+rVV10 relaxations in our DFT code, with searches for lower electronic states, 17 runs (71 to 72 atoms): 136 to 525 s each on 16 vCPUs (AMD EPYC, Intel Xeon).", "a search for resting places and paths, by the learned potential PET-MAD-S 1.6 (72 atoms): 158 s on 8 vCPUs (AMD EPYC).", "r²SCAN+rVV10 climbing elastic band in our DFT code, with a search for lower electronic states at its top (72 atoms): 715 s on 16 vCPUs (Intel Xeon).", "single points in our DFT code, with searches for lower electronic states, by r²SCAN+rVV10, rev-vdW-DF2, RPBE, 4 runs (1 to 72 atoms): 38 to 1,350 s each on 16 vCPUs (AMD EPYC, Intel Xeon).", "HSE06+rVV10 single point in our DFT code, started from r²SCAN+rVV10's, with searches for lower electronic states, 2 runs (72 atoms): 27 to 31 s each on one H100.", "single points in our DFT code, with searches for lower electronic states, by r²SCAN+rVV10 (71 atoms): 209 s on 16 vCPUs (Intel Xeon).", "HSE06+rVV10 single point in our DFT code, started from r²SCAN+rVV10's, with searches for lower electronic states (1 atoms): 14 s on one H200.", "HSE06+rVV10 single point in our DFT code, started from r²SCAN+rVV10's, with searches for lower electronic states (71 atoms): 803 s on 16 vCPUs (Intel Xeon).", "r²SCAN+rVV10 relaxation of the solid metal in our DFT code (2 atoms): 13 s on 8 vCPUs (AMD EPYC)."]}